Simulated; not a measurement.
{"formula": "Nb2WO6", "space_group": "P4_2/mnm", "property": "relaxed structure and formation energy", "method": {"name": "r²SCAN+U (U = 3 eV on W)", "program": "dft", "known_error": "On oxides and halides with a U in our tests, it missed measured formation enthalpies by 0.03 eV per atom and volumes by 1% on average. Its competing phases and elements may have used any of our builds. Put on one zero, their energies agreed within 0.13 meV per atom in nine of ten, but about one magnetic run in fifty ended in another state."}, "notes": ["A learned potential took the relaxation's first steps, and DFT finished it. No distortion of lower symmetry was looked for, except any that an order of spins or orbitals brings, so the crystal may be unstable against one.", "The values with spin–orbit coupling rest on a further run, with no atom moved and the spins started along c. All the others leave it out.", "The hull is built from a list of measured and predicted phases of these elements, in the same method. Most of those were relaxed by a learned potential and then loosely by DFT, which in a few left the potential's cell as it was.", "The energies of the metals with a U, and of O₂, F₂ and Cl₂, each have a shift that is fitted to measured formation enthalpies.", "A label such as O1 counts that element's sites, in the structure's order.", "The formation energy is relative to bcc Nb, W's fitted energy and O₂'s fitted energy.", "Our list of phases has no other structure of this formula, so none was compared.", "The formation energy isn't corrected for spin–orbit coupling.", "The gap in r²SCAN+U may be too narrow, but a U on Mo or W can also open a gap in a crystal that is really a metal.", "The magnetic orders were compared without spin–orbit coupling, which is strong on W, and can change which is lowest.", "r²SCAN+U can choose the wrong magnetic order, or give one to a crystal that really has none."], "caution": "Some of these results are doubtful; see the notes after them.", "values": {"formation_energy_eV_per_atom": -2.578, "energy_above_hull_meV_per_atom": 82, "band_gap_eV": 0.28, "gap_is_direct": false, "least_direct_gap_eV": 0.47, "density_g_per_cm3": 7.23, "volume_Å3_per_atom": 11.88, "magnetic_order": "antiferromagnetic", "kind_of_order_is_decided_in_this_method": false, "net_moment_μB_per_formula_unit": 0.0, "band_gap_with_spin_orbit_eV": 0.28, "dimensions_of_bonding": 3, "is_polar": false, "nearest_neighbours_Å": {"Nb–O": 2.01, "W–O": 2.05}, "neighbours": {"Nb": "6 O (2 at 2.01, 2 at 2.02 and 2 at 2.07 Å) [NbO₆ octahedron, angles 86 to 94°]", "W": "6 O (2 at 2.05 and 4 at 2.11 Å) [WO₆ octahedron, angles 84 to 96°]", "O1": "2 Nb at 2.02 Å and 1 W at 2.05 Å", "O2": "2 Nb at 2.01 and 2.07 Å and 1 W at 2.11 Å"}, "shortest_distances_of_other_pairs_Å": {"Nb–Nb": 2.96, "Nb–W": 3.08}, "lowest_mixture_of_other_formulas": [{"formula": "Nb12WO33", "space_group": "C2", "share_of_atoms": 0.852, "formation_energy_eV_per_atom": -2.929, "structure_is_from": "the Materials Project"}, {"formula": "WO2", "space_group": "P4_2/mnm", "share_of_atoms": 0.083, "formation_energy_eV_per_atom": -1.988, "structure_is_from": "the Materials Project"}, {"formula": "W", "share_of_atoms": 0.065}], "energy_above_that_mixture_meV_per_atom": 82}, "structure": {"cell": {"a": 4.844, "c": 9.114}, "sites": [["Nb", "4e", 0, 0, 0.3378], ["W", "2a", 0, 0, 0], ["O", "4f", 0.2995, 0.2995, 0], ["O", "8j", 0.2928, 0.2928, 0.328]], "relaxed_in": "r²SCAN+U (U = 3 eV on W)", "before_relaxation": {"source": "a guess, made by putting other elements into another crystal's structure, and relaxing or resizing it with learned potentials", "space_group": "P4_2/mnm", "cell": {"a": 4.936, "c": 8.501}, "sites": [["Nb", "4e", 0, 0, 0.3231], ["W", "2a", 0, 0, 0], ["O", "4f", 0.2872, 0.2872, 0], ["O", "8j", 0.2842, 0.2842, 0.3409]]}}, "notes_on_the_results": {"notes": ["As its structure relaxed, its spins took another pattern, or gathered on other atoms, than in any order that was first compared. In most such crystals with a gap, another of our runs found a state with parallel spins that lay nearly as low, or lower. So its lead over parallel spins may not measure their coupling, and the kind of order isn't decided.", "Through its 6 O, Nb shares edges with 1 Nb and 1 W, and corners with 4 Nb (Nb–O–Nb 136°) and 4 W. Through its 6 O, W shares edges with 2 Nb, and corners with 8 Nb.", "The lowest calculated mixture of competing phases rests on the fitted energy of W, with which that metal's compounds are usually off by 0.1 eV for each of its atoms, and seldom by over 0.3. Alloys and other metal-rich compounds of W are left out in r²SCAN+U, and one of them might lower the mixture.", "Against the structure on which the magnetic orders were first compared, the lowest one's relaxation strains the crystal by up to 3.7% and shifts atoms by up to 0.12 Å.", "Occupations of the d shells' natural orbitals, out of 1 for each spin, with U = 3 eV on W: W, majority 0.93, 0.92, 0.89, 0.31, 0.28 and minority 0.25 × 2, 0.11 × 3.", "The electrons with a U may settle in several states, and this is the lowest that a search found in this cell.", "The band gap is indirect, from a point near k = (0.24, 0.24, 0.5) to a point near k = (0.2, 0.2, 0). The least direct gap lies at a point near k = (0.23, 0.23, 0.04). Here k is in the reciprocal axes of the conventional cell."]}, "run_times": {"relaxation_and_ground_state": ["The learned potential PET-MAD, first guess at the structure, which DFT may not use (18 atoms): 10 s on 4 vCPUs (AMD EPYC).", "r²SCAN+U single point, 10 runs: from 5 s (18 atoms, 75 k-points, light settings) to 91 s (36 atoms, 32 k-points, spin-polarised, light settings) on 4 vCPUs, summing to 3.3 min.", "r²SCAN+U single point, 3 runs (spin-polarised): from 10 s (18 atoms, 400 k-points) to 32 s (18 atoms, 192 k-points) on 16 vCPUs (AMD EPYC), summing to 56 s.", "r²SCAN+U search for the lowest filling of the orbitals, 3 runs (18 atoms, 18 k-points, spin-polarised, light settings): 8 s to 2.3 min each on 4 vCPUs (AMD EPYC), summing to 3.0 min.", "r²SCAN+U relaxation, 8 runs: from 6 s (18 atoms, 100 k-points, 7 steps) to 3.0 min (36 atoms, 128 k-points, spin-polarised, 18 steps) on 16 vCPUs (AMD EPYC), summing to 7.7 min.", "r²SCAN+U single point, 2 runs (spin-polarised): 19 s (18 atoms, 256 k-points) and 27 s (36 atoms, 32 k-points, light settings) on 16 vCPUs.", "r²SCAN+U single point, 2 runs (18 atoms, spin-polarised): 18 s (64 k-points, light settings) and 40 s (192 k-points) on 4 vCPUs (AMD EPYC).", "r²SCAN+U single point with band energies, 4 runs (18 atoms, spin-polarised): from 6 s (75 k-points, bands at 19 k-points) to 19 s (192 k-points, bands at 105 k-points) on 16 vCPUs (AMD EPYC), summing to 48 s.", "r²SCAN+U+SOC single point with band energies (18 atoms, 75 k-points, bands at 19 k-points): 18 s on 16 vCPUs (AMD EPYC).", "Together these used 3.3 vCPU-hours."]}}